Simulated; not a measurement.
{"formula": "CsNbB2O6", "space_group": "Pmn2_1", "property": "point defect", "of": {"defect": "O vacancy", "site": ["O", "2a", 0, 0.937, 0.3889]}, "method": {"name": "HSE06 supercell at one k-point, with the atoms held where r²SCAN left them after a search in PBEsol, and corrected for its size", "program": "VASP 6.6.1, with our DFT code for the band gap and the permittivities, and pydefect 0.10.1 for the correction", "known_error": "Seven anion vacancies' levels were 0.5 eV from measured ones on average."}, "notes": ["In such a compound of Nb, HSE06's gap may be too wide as well as too narrow, and the levels' depths err with it.", "The remaining notes are on the crystal's structure and ground state.", "In a wide-gap oxide of Ti, V, Nb, Ta, Mo or W, the gap in r²SCAN is typically 0 to 15% below the measured edge of absorption, by our tests."], "caution": "Some of these results are doubtful; see the notes after them.", "structure": {"cell": {"a": 7.579, "b": 3.996, "c": 9.766}, "sites": [["Cs", "2a", 0, 0.0305, 0], ["Nb", "2a", 0, 0.3859, 0.3897], ["B", "4b", 0.1632, 0.5111, 0.678], ["O", "2a", 0, 0.5346, 0.7439], ["O", "2a", 0, 0.937, 0.3889], ["O", "4b", 0.1765, 0.4408, 0.5429], ["O", "4b", 0.191, 0.4346, 0.2551]], "relaxed_in": "r²SCAN", "starting_structure": "a measured one from the Crystallography Open Database"}, "values": {"host_band_gap_eV": 4.82, "stable_charges": [2, 1, 0], "further_charges_may_be_stable": true, "transition_levels": [{"charges": "+2/+1", "above_valence_band_eV": 3.73, "below_conduction_band_eV": 1.08}, {"charges": "+1/0", "above_valence_band_eV": null, "below_conduction_band_eV": null}]}, "ground_state": {"method": "r²SCAN", "program": "our DFT code", "energy_above_hull_meV_per_atom": 0, "magnetic_order": "none"}, "notes_on_the_results": {"notes": ["Charges from +2 to 0 were calculated, in a supercell of 80 atoms whose images lie 11.0 Å apart. There, at one mean-value k-point, away from Γ, VASP relaxed eight defect structures with PBEsol, and then, with r²SCAN, the best at each charge that the defect held. A relaxation stops, often at its first step in the second functional, once it is predicted to gain under 4 meV more in the first or 8 meV in the second, and that gain is counted. One that runs out of steps may have up to 50 meV left. The size correction (after Kumagai and Oba) uses a static permittivity of 8.4 to 10.6 by axis. Of three sites it is on the one that is lowest at a charge of +2, by 2.36 and 2.74 eV in PBEsol. Its other charges were started only there, and on another site its levels may differ. Of the four sites that O has, only three were calculated.", "VASP then ran HSE06 on three of the defect's structures and on the perfect cell, with the atoms held. Those are the states that were stable in r²SCAN or might become so, and the hybrid hasn't tested any other charge. The valence-band top is the perfect cell's highest level, moved by r²SCAN's step from its k-point to the true top, and the gap of 4.8 eV is HSE06's by our DFT code.", "As the Fermi level rises through the gap, the defect's charge goes from +2 to +1, then 0. (+2/+1) lies 3.73 eV above the valence-band top and 1.08 eV below the conduction-band bottom. (+1/0) isn't settled: at a charge of 0, a further electron may well be held like the one before it, but this method can't show by how much. It isn't known whether the defect can turn negative.", "Counting from the valence-band top, the study from r²SCAN's energies, in the same gap, has (+2/+1) at 3.49 eV; (+1/0) not settled. That study's energy at a charge of +1 isn't plain r²SCAN's, whose self-interaction tends to spread a carrier. The trapped electron's energy is taken from its orbital, as calculated in the same structure without that carrier.", "At a charge of +2, its nearest Nb (at first 1.79 Å away) moves about 0.6 Å outwards. At a charge of +1, with one unpaired electron and 58% of the atoms' spin on one Nb, its nearest Nb (at first 1.79 Å away) moves about 0.5 Å outwards.", "At a charge of +2, HSE06 leaves a force of 1.1 eV/Å, net of any in the perfect cell, on an atom, so that state might gain up to some tenths of an eV by relaxing. With self-interaction taken out, the study in r²SCAN traps an electron 1.33 eV from the conduction-band bottom, at a charge of +1. Methods can differ by half an eV or more on such a carrier, even on one structure."]}, "run_times": {"this_property": ["Our DFT code, r²SCAN single point (20 atoms, 36 k-points): 16 s on 4 vCPUs (Intel Xeon).", "Our DFT code, HSE06 single point with band energies (20 atoms, 20 k-points, bands at 4 k-points): 45 s on 16 vCPUs (AMD EPYC).", "Our DFT code, r²SCAN single point with band energies (20 atoms, 72 k-points, bands at 4 k-points): 23 s on 4 vCPUs (AMD EPYC).", "Our DFT code, r²SCAN DFPT Γ-point phonons, permittivity and Born charges with their ground state (20 atoms, 36 k-points, further k-points of its own for the field's response): 57 s on 16 vCPUs (AMD EPYC).", "pydefect, finite-size charge corrections, 16 runs: 2 to 6 s each on 4 vCPUs (AMD EPYC), summing to 44 s.", "Its runs, timed or not, include those on the perfect crystal, and the semilocal search for the defect's structures."]}}